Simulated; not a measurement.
{"formula": "HfMnZn4", "space_group": "F-43m", "property": "magnetic moments under pressure", "method": {"name": "r²SCAN, from cells of slightly less and more volume with the shape and atoms relaxed, at 0 K", "program": "dft", "known_error": "In our tests of r²SCAN on three strongly magnetic metals, the net moment's fall with pressure was within 12% of the measured one in two of them, but three times too small in YFe₂, and in 29 crystals whose d ln m/d ln V was 1 or more, another meta-GGA found no magnetic order in half, and typically differed by a factor of two in the rest."}, "notes": ["The values leave out spin–orbit coupling.", "The remaining notes are on the crystal's structure and ground state.", "r²SCAN can give a metal moments that are too large, or that the real one lacks, and can choose the wrong order."], "caution": "The crystal's structure or ground state is in some doubt; see the notes after the results.", "structure": {"cell": {"a": 7.102}, "sites": [["Hf", "4a", 0, 0, 0], ["Mn", "4c", 0.25, 0.25, 0.25], ["Zn", "16e", 0.6248, 0.6248, 0.6248]], "relaxed_in": "r²SCAN", "starting_structure": "a calculated one from the Alexandria database"}, "values": {"log_moment_slope_with_log_volume": 1.0, "hydrostatic_bulk_modulus_GPa": 105}, "ground_state": {"method": "r²SCAN", "program": "dft", "energy_above_hull_meV_per_atom": 53, "magnetic_order": "antiferromagnetic"}, "notes_on_the_results": {"notes": ["With 2% less and more volume (steps of 0.02 in ln V), and the shape and atoms relaxed, in the same magnetic order, the pressure changes by +2.19 and −2.00 GPa, which is a bulk modulus of 105 GPa.", "The integral of the spin density's size, which is 0.75 μB per atom, changes by −2.08% when squeezed and by +1.92% when stretched, so d ln m/d ln V is 1.00.", "The remaining notes are on the crystal's structure and ground state.", "A non-collinear magnetic order, of which none was calculated, is likely to be lower.", "In its magnetic order, a distortion shifts atoms by up to 0.02 Å, which is averaged out in the structure that is given."]}, "run_times": {"this_property": ["r²SCAN relaxation in a fixed cell, 5 runs (12 atoms, 500 k-points, spin-polarised): from 14 s (1 step) to 27 s (4 steps) on 16 vCPUs (AMD EPYC), summing to 1.8 min."]}}